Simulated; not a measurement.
{"formula": "La3S4", "space_group": "I-43d", "property": "the elastic constants, and the bulk, shear and Young's moduli", "method": {"name": "small strains, starting from the crystal as relaxed in r²SCAN+D3", "program": "our DFT code", "run_in": "r²SCAN+D3", "as_run": ["Our DFT code strained the relaxed crystal, in r²SCAN+D3."], "in_general": "The cell is strained slightly along each independent direction, its atoms are relaxed, and the elastic constants are read from the stresses, in the ground state's own method and magnetic order. The moduli are Hill's means for a dense polycrystal at 0 K. They say how a perfect crystal gives at first, and nothing of when it yields or breaks. Our DFT code, VASP or ABINIT gives the forces and stresses, and our own scripts fit the constants to them. Outside our DFT code they also relax the atoms, and they correct VASP's stress for its cutoff."}, "notes": ["Our DFT code strained the relaxed crystal, in r²SCAN+D3."], "caution": "Some of these results are doubtful; see the notes after them.", "values": {"bulk_modulus_in_GPa": 83, "shear_modulus_in_GPa": 31, "Young's_modulus_in_GPa": 84}, "structure": {"cell": {"a": 8.708}, "sites": [["La", "12a", 0.375, 0, 0.25], ["S", "16c", 0.0751, 0.0751, 0.0751]], "relaxed_in": "r²SCAN+D3", "starting_structure": "a measured one from the Crystallography Open Database"}, "notes_on_the_results": {"notes": ["Elastic constants in GPa (atoms relaxed under strains of about 2%): C₁₁ = 124, C₁₂ = 62.9, C₄₄ = 32.1.", "A polycrystal, by Hill's mean: bulk modulus 83.2 GPa, shear modulus 31.4 GPa, Young's modulus 83.7 GPa, Poisson's ratio 0.33.", "A strain moves atoms by up to 0.07 Å, so a constant may depend on the strain's size."]}, "run_times": {"this_calculation": ["Our DFT code, r²SCAN+D3 relaxation in a fixed cell for the elastic constants, 3 runs (14 atoms, 9×9×9 k-mesh): from 22 s (2 steps) to 3.0 min (6 steps) on 16 vCPUs, summing to 5.2 min.", "Our DFT code, r²SCAN+D3 single point for the elastic constants (14 atoms, 9×9×9 k-mesh): 25 s on 16 vCPUs (AMD EPYC).", "Together these used 90 vCPU-minutes."]}}